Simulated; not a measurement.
{"formula": "HgC4N3H5Cl2", "space_group": "P2_1/m", "property": "Seebeck coefficient against doping and temperature", "of": {"carriers": "electrons"}, "method": {"name": "Boltzmann equation at a constant relaxation time, on HSE06's bands with spin–orbit coupling, as our own script fitted them to its levels and r²SCAN's", "program": "The DFT code and BoltzTraP2 26.3.1", "known_error": "In our only tests with gaps over 1 eV in r²SCAN, on three oxides and TiCoSb, whose gaps reach 2.2 eV, it fell short of all 14 measured coefficients, typically by a third."}, "notes": ["BoltzTraP2 interpolated the bands from 404 k-points that symmetry leaves distinct, and misses further points near the edges by about 4 meV.", "Each mass is that of one parabolic band with as many electrons and the same conductivity or Seebeck coefficient.", "The values without an axis are for grains of all orientations side by side. In so low a symmetry the axes are the conductivity's principal ones, which are found anew at each doping and temperature.", "While one sign of carrier conducts, the coefficient depends on how the relaxation time changes with energy, and not on its length. The second set of values has scattering in proportion to the density of states, which in doped crystals missed measurements by more, nearly always falling short, and sometimes had the wrong sign.", "The highest power factor is sought among the dopings of 10¹⁷ to 10²¹ per cm³ that give the coefficient the carriers' own sign, and leave the Fermi level within 0.5 eV of the gap.", "Doping only moves the Fermi level in the static crystal's bands, which is crude at 10²¹ per cm³. Phonon drag and polarons are left out, and whether the crystal can be so doped or so heated isn't calculated.", "The remaining notes are on the crystal's structure and ground state.", "The gap in r²SCAN+rVV10 is typically 20 to 30% too narrow, by our tests."], "caution": "Some of these results are doubtful; see the notes after them.", "values": {"net_doping_per_cm3": [1e+18, 1e+19, 1e+20, 1e+21], "seebeck_coefficient_microvolt_per_K": {"300 K": [-496, -301, -128, -35], "600 K": [-592, -395, -207, -69], "900 K": [-652, -454, -261, -98]}, "seebeck_coefficient_with_scattering_by_density_of_states_microvolt_per_K": {"300 K": [-441, -247, -83, 2], "600 K": [-529, -332, -145, -3], "900 K": [-583, -385, -192, -25]}, "seebeck_coefficient_by_axis_microvolt_per_K": {"best conducting": {"300 K": [-498, -303, -130, -41], "600 K": [-598, -401, -213, -76], "900 K": [-659, -461, -268, -104]}, "second": {"300 K": [-496, -300, -128, -29], "600 K": [-591, -393, -205, -58], "900 K": [-646, -448, -254, -86]}, "third": {"300 K": [-492, -297, -122, -28], "600 K": [-583, -386, -197, -66], "900 K": [-644, -446, -254, -101]}}, "conductivity_over_relaxation_time_1e18_per_ohm_m_s": {"300 K": [0.027, 0.27, 2.5, 17], "600 K": [0.023, 0.23, 2.2, 15], "900 K": [0.019, 0.19, 1.8, 13]}, "conductivity_over_relaxation_time_by_axis_1e18_per_ohm_m_s": {"best conducting": {"300 K": [0.038, 0.37, 3.6, 27], "600 K": [0.034, 0.34, 3.2, 24], "900 K": [0.028, 0.28, 2.7, 20]}, "second": {"300 K": [0.024, 0.24, 2.3, 15], "600 K": [0.021, 0.21, 2.0, 13], "900 K": [0.017, 0.17, 1.6, 11]}, "third": {"300 K": [0.019, 0.19, 1.7, 9.3], "600 K": [0.016, 0.16, 1.5, 8.7], "900 K": [0.012, 0.12, 1.1, 7.5]}}, "fermi_level_above_the_conduction_band_bottom_eV": {"300 K": [-0.08, -0.02, 0.06, 0.27], "600 K": [-0.23, -0.11, 0.03, 0.25], "900 K": [-0.4, -0.23, -0.04, 0.21]}, "conductivity_mass_in_electron_masses": {"300 K": [1.0, 1.1, 1.1, 1.7], "600 K": [1.2, 1.2, 1.3, 1.9], "900 K": [1.5, 1.5, 1.5, 2.2]}, "seebeck_mass_in_electron_masses": {"300 K": [1.0, 1.0, 1.1, 1.2], "600 K": [1.1, 1.1, 1.1, 1.2], "900 K": [1.1, 1.1, 1.1, 1.2]}, "highest_power_factor_over_relaxation_time_1e10_W_per_m_K2_s": {"300 K": 4.1, "600 K": 11, "900 K": 16}, "doping_at_that_power_factor_per_cm3": {"300 K": 9e+19, "600 K": 2e+20, "900 K": 4e+20}, "seebeck_coefficient_at_that_power_factor_microvolt_per_K": {"300 K": -135, "600 K": -145, "900 K": -165}, "gap_of_these_bands_eV": 3.74}, "structure": {"cell": {"a": 3.756, "b": 13.801, "c": 7.025, "beta": 96.64}, "sites": [["Hg", "2a", 0, 0, 0], ["C", "2e", 0.0674, 0.25, 0.083], ["C", "2e", 0.8635, 0.25, 0.4391], ["C", "4f", 0.0861, 0.6646, 0.6581], ["N", "2e", 0.1791, 0.25, 0.9094], ["N", "4f", 0.012, 0.1636, 0.1656], ["H", "2e", 0.7842, 0.25, 0.582], ["H", "4f", 0.128, 0.5946, 0.5943], ["H", "4f", 0.2663, 0.1872, 0.8559], ["Cl", "4f", 0.4781, 0.555, 0.2532]], "relaxed_in": "r²SCAN+rVV10", "starting_structure": "a measured one from the Crystallography Open Database"}, "ground_state": {"method": "r²SCAN+rVV10", "program": "dft", "energy_above_hull_meV_per_atom": 184, "magnetic_order": "none"}, "notes_on_the_results": {"notes": ["The bands are r²SCAN's, corrected by a fit to HSE06's own levels at 48 k-points. Near the edges the fit misses a point that is left out of it by about 20 meV, on average.", "The bands have a gap of 3.74 eV, against a gap of 2.85 eV in r²SCAN with spin–orbit coupling.", "Within 0.3 eV of their bottom, the conduction bands have minima at Γ (one valley). Near the valence band's top the fit misses one of HSE06's own levels by 76 meV."]}, "run_times": {"this_property": ["r²SCAN single point (30 atoms, 36 k-points): 15 s on 4 vCPUs (AMD EPYC).", "r²SCAN single point (30 atoms, 112 k-points): 12 s on 16 vCPUs (AMD EPYC).", "r²SCAN single point with band energies (30 atoms, 36 k-points, bands at 73 k-points): 17 s on 16 vCPUs (AMD EPYC).", "r²SCAN single point with band energies (30 atoms, 36 k-points, bands at 5 k-points): 16 s on 4 vCPUs (AMD EPYC).", "r²SCAN+SOC single point with band energies, 9 runs (30 atoms, 36 k-points): from 20 s (bands at 6 k-points) to 67 s (bands at 98 k-points) on 16 vCPUs (AMD EPYC), summing to 6.3 min.", "Gaussian-process model of a hybrid's correction to the bands, 4 runs: 2 to 3 s each on 4 vCPUs (Intel Xeon), summing to 9 s.", "HSE06+SOC single point with band energies, 3 runs (30 atoms, 10 k-points, light settings): from 1.7 min (bands at 12 k-points) to 2.5 min (bands at 18 k-points) on 16 vCPUs (AMD EPYC), summing to 6.0 min.", "BoltzTraP2, band interpolation and Boltzmann transport (30 atoms, 10 bands, 404 irreducible k-points): 4 s on 4 vCPUs (Intel Xeon).", "BoltzTraP2, band interpolation and search for valleys (30 atoms, 10 bands, 404 irreducible k-points): 3 s on 4 vCPUs (Intel Xeon).", "Together these used 3.5 vCPU-hours."]}}